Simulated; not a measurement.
{"title": "HF breaking the Si–Si dimer bond of (*Si)₂(*SiH)SiF, with H₂O as the proton's relay, on Si(100)-(2×1), with one H on each dimer atom", "sort": "cleavage of a dimer bond", "process": "chemical etching, by neutral molecules or atoms in a vacuum, with no ions, light or solvent", "equation": "(*Si)₂(*SiH)SiF + HF(g) + H₂O(g) → (*Si)₂SiF₂ + *SiH₂ + H₂O(g)", "notation": "A star marks an atom that is bound to the rest of the solid, a dot a dangling bond, and (g) one molecule or atom in the gas.", "surface": "Si(100)-(2×1), with one H on each dimer atom. On the reacting Si atom, F took the place of H.", "molecules": ["HF, hydrogen fluoride", "H₂O, water"], "series": [{"series": "A molecule breaks one of a surface atom's bonds (the etchant: HF; the surface: Si(100)-(2×1), with one H on each dimer atom; the site: 1; the bond: to *SiH (a dimer bond); the atom's end groups: F; the atom's bonds to the solid: 3)", "what_changes": "the proton's relay", "here": "H₂O"}, {"series": "A molecule breaks one of a surface atom's bonds (the etchant: HF; the proton's relay: H₂O; the surface: Si(100)-(2×1), with one H on each dimer atom; the site: 1; the atom's end groups: F; the atom's bonds to the solid: 3; the kind of bond: one to the solid)", "what_changes": "the bond", "here": "to *SiH (a dimer bond)"}, {"series": "A molecule breaks one of a surface atom's bonds (the etchant: HF; the proton's relay: H₂O; the surface: Si(100)-(2×1), with one H on each dimer atom; the site: 1; the bond: to *SiH (a dimer bond); the atom's bonds to the solid: 3)", "what_changes": "the atom's end groups", "here": "F"}, {"series": "A molecule breaks one of a surface atom's bonds (the etchant: HF; the proton's relay: H₂O; the surface: Si(100)-(2×1), with one H on each dimer atom; the site: 1; the bond: to *SiH (a dimer bond); the atom's end groups: F; the atom's bonds to the solid: 3)", "what_changes": "the reacting element", "here": "Si"}, {"series": "A molecule breaks one of a surface atom's bonds (the etchant: HF; the proton's relay: H₂O; the surface: Si(100)-(2×1), with one H on each dimer atom; the site: 1; the atom's end groups: F; the atom's bonds to the solid: 3; the kind of bond: one to the solid)", "what_changes": "the atom's replaced neighbours, and where an atom has unlike bonds the one that breaks", "here": "none, bond to *SiH (a dimer bond)"}, {"series": "A molecule breaks one of a surface atom's bonds (the etchant: HF; the proton's relay: H₂O; the surface: Si(100)-(2×1), with one H on each dimer atom; the site: 1; the bond: to *SiH (a dimer bond); the atom's end groups: F; the atom's bonds to the solid: 3)", "what_changes": "the O atoms in its back bonds", "here": "0"}, {"series": "A molecule breaks one of a surface atom's bonds (the etchant: HF; the proton's relay: H₂O; the surface: Si(100)-(2×1), with one H on each dimer atom; the site: 1; the bond: to *SiH (a dimer bond); the atom's end groups: F; the atom's bonds to the solid: 3)", "what_changes": "the dopant", "here": "none"}, {"series": "A molecule breaks one of a surface atom's bonds (the etchant: HF; the proton's relay: H₂O; the surface: Si(100)-(2×1), with one H on each dimer atom; the site: 1; the bond: to *SiH (a dimer bond); the atom's end groups: F; the atom's bonds to the solid: 3)", "what_changes": "the strain, in %", "here": "0"}, {"series": "A molecule breaks one of a surface atom's bonds (the etchant: HF; the proton's relay: H₂O; the atom's end groups: F; the atom's bonds to the solid: 3; the kind of bond: one to the solid)", "what_changes": "the surface and its site, and where an atom has unlike bonds the one that breaks", "here": "Si(100)-(2×1), with one H on each dimer atom; site 1; (*Si)₂(*SiH)SiF; bond to *SiH (a dimer bond)"}, {"series": "A molecule breaks one of a surface atom's bonds (the etchant: HF; the proton's relay: H₂O; the surface: Si(100)-(2×1), with one H on each dimer atom; the site: 1; the atom's end groups at first: F; the kind of bond: one to the solid; the earlier steps' gas: HF)", "what_changes": "the number of earlier steps on that atom, and where an atom has unlike bonds the one that breaks", "here": "0, (*Si)₂(*SiH)SiF, bond to *SiH (a dimer bond)"}], "method": {"slab": "The slab was cut from the bulk crystal, with 7 atomic layers and an H-capped back. The lowest 2 layers and their H are held. For this record DFT relaxed all but the 32 held atoms of the slab's 80 (Si₅₆H₂₃F), in a periodic cell of 10.87 by 10.87 Å at 90° (1.18 nm²) that is 25 Å high.", "dft": "Plane-wave PAW DFT, with a cutoff of 570 eV (around which the plane waves fade out), a 2×2 mesh of k-points shifted from Γ by 0.5 and 0.5 of a step, Gaussian smearing of 0.01 eV and a dipole correction. Each gas is one molecule in a box, at the same cutoff. Structures were converged on r²SCAN+rVV10's own forces, to 0.03 eV/Å unless a doubt says otherwise, by our optimiser, in which a learned potential only chooses the next point. Each energy is then a single point with a search for lower electronic states, magnetic ones included. The values in HSE06-D3(BJ), rev-vdW-DF2, RPBE and ωB97M-V are such single points on r²SCAN+rVV10's structures, and not those methods' own minima or saddles. RPBE has no dispersion term, so can put a state that dispersion binds, as it does a large adsorbed molecule, far too high.", "search": "Paths were searched with the potential PET-MAD (PET-MAD-S 1.6, learned from r²SCAN without spin), with D3(BJ) added. From 1 choice of reacting atoms it relaxed 179 poses with the bonds half made, tried to climb from 27 of them to saddles, and drove the bonds from 16 other starts, and found 11 paths, repeats included. 5 of the lowest paths were then tried in DFT. The record gives one that runs downhill from the gas if there is one, and otherwise the lowest, preferring those without side reactions. Each saddle has a negative curvature in DFT, and was followed down on both sides. A lower path, or another reaction altogether, may exist. Any barrier between the gas and the path's start wasn't searched for in DFT. Beside those counts, a second search from 40 new starts, with another learned potential, offered DFT one further path. The lowest product was also sought by a second search, from new starts. DFT also relaxed an adsorbed form that an earlier search had met on this surface, for this step or another. That gave the adsorbed complex.", "clusters": "A value “on a cluster” is the slab's in ωB97M-V, plus the named method's less ωB97M-V's on H16F2OSi9, which is cut from each structure around the reacting atoms, with H on its 12 cut bonds. A gas is its own cluster. Those runs are the DFT code's, all-electron and scalar-relativistic, with the functionals in x2c-TZVPPall with added diffuse functions, and with no counterpoise correction. CCSD(T) is on restricted Hartree–Fock orbitals, with a frozen core and frozen natural orbitals, in x2c-TZVPPall, and MP2 adds the step to x2c-QZVPPall with diffuse functions, without extrapolating. Whatever the cluster leaves out, such as most of a molecule's binding by dispersion, stays the hybrid's. As a test of the cut, the change from r²SCAN+rVV10 to ωB97M-V in the barrier differs by 0.04 eV between cluster and slab, or 3% of that value.", "zero_point_terms": "They are harmonic, from the vibrations of 13 atoms at and around the reacting bonds, with all the others held.", "warnings": "The optimiser's points go through the program's interface for dynamics, which can warn of a trajectory's energy whenever the search jumps to an unrelated structure. A real change of electronic state at a given structure shows against its single point, and is then listed as a doubt."}, "known_errors": ["Where 17 saddles from the same search were set against experiments, mostly for small molecules on silicon and metals, r²SCAN+rVV10's energy from the gas was off by 0.38 eV on average (70% of their mean size), and too low in 16. Against seven measured activation energies of eliminations from silanes, halodisilanes and germanes in the gas, r²SCAN+rVV10 with zero-point terms was off by 0.18 eV on average (8%), and missed our mark on the changes between like reactions (0.28 eV off, or about 100% of their mean size). On those molecules ωB97M-V (7%) and CCSD(T) (5%) met our marks. The highest step of one atom's removal didn't predict the measured activation energies of eight whole etches of Si and SiO₂, and missed our mark. Three of those, all by halogens or their atoms, had a stage for which no path to a stable product was found, and the other five were off by 0.8 eV on average (about 80%).", "In a random 44 steps with a whole barrier, a harder search from another seed moved that by a mean 0.04 eV (3%), and lowered no highest saddle by over 0.05 eV, but in two it found only a barrier 0.3 or 0.5 eV (5 or 48%) higher. Of eight with a partial or stray path, it lowered one by 1.05 eV (75% of those barriers' mean). Of 11 with no barrier, it gave a saddle in one. ", "Energies are electronic ones, extrapolated to no smearing, with no zero-point, thermal or entropy terms and no spin–orbit coupling. They hold for this slab and coverage, and the slab's size wasn't varied for this case."], "doubts": ["This is the flat monohydride, whereas a wafer that was last cleaned in HF is rougher and richer in H."], "reacting_bonds": {"mechanism_searched": "The reacting Si atom gains F, and the Si atom from which it parts gains H. The proton goes by way of H₂O, which takes it and gives up one of its own.", "site_and_mechanism": "by a relay", "bonds_to_form": ["Si49–F81", "O83–H82", "Si52–H84"], "bonds_to_break": ["F81–H82", "O83–H84", "Si49–Si52"]}, "outcome": "One saddle was found on the path.", "values": [{"quantity": "barrier", "definition": "The energy of the saddle less that of the adsorbed complex. The path itself starts 0.20 eV above the latter, and no barrier between those two was calculated.", "eV": {"r²SCAN+rVV10": 1.09, "CCSD(T) on a cluster": 1.34, "HSE06-D3(BJ)": 1.16, "rev-vdW-DF2": 1.12, "RPBE": 1.42, "ωB97M-V": 1.21}, "agreement": "The slab's 4 methods with dispersion span 0.12 eV, or 11% of r²SCAN+rVV10's value.", "zero_point_term_to_add_eV": {"r²SCAN+rVV10": -0.05}}, {"quantity": "saddle's energy from the gas", "definition": "The energy of the saddle less that of the reactants apart. It's negative where the saddle lies below the gas's level.", "eV": {"r²SCAN+rVV10": 0.17, "CCSD(T) on a cluster": 0.53, "HSE06-D3(BJ)": 0.34, "rev-vdW-DF2": 0.29, "RPBE": 1.14, "ωB97M-V": 0.35}, "agreement": "The slab's 4 methods with dispersion agree on the sign, and span 0.18 eV, or 106% of r²SCAN+rVV10's value. RPBE, without dispersion, has the same sign as r²SCAN+rVV10.", "zero_point_term_to_add_eV": {"r²SCAN+rVV10": 0.12}}, {"quantity": "reverse barrier", "definition": "The energy of the saddle less that of the path's end.", "eV": {"r²SCAN+rVV10": 2.0, "CCSD(T) on a cluster": 2.33, "HSE06-D3(BJ)": 1.92, "rev-vdW-DF2": 1.92, "RPBE": 2.04, "ωB97M-V": 2.22}, "agreement": "The slab's 4 methods with dispersion span 0.30 eV, or 15% of r²SCAN+rVV10's value.", "zero_point_term_to_add_eV": {"r²SCAN+rVV10": 0.02}}, {"quantity": "adsorption energy", "definition": "The energy of the adsorbed complex less that of the reactants apart. It's negative where the gas binds, before it reacts. Only places near the reacting sites were searched.", "eV": {"r²SCAN+rVV10": -0.91, "CCSD(T) on a cluster": -0.81, "HSE06-D3(BJ)": -0.81, "rev-vdW-DF2": -0.83, "RPBE": -0.28, "ωB97M-V": -0.86}, "agreement": "The slab's 4 methods with dispersion agree on the sign, and span 0.10 eV, or 11% of r²SCAN+rVV10's value. RPBE, without dispersion, has the same sign as r²SCAN+rVV10.", "zero_point_term_to_add_eV": {"r²SCAN+rVV10": 0.17}}, {"quantity": "reaction energy", "definition": "The energy of the products apart less that of the reactants apart. It's negative where the step releases energy. The surface after was relaxed from this path's end, and may not be in its lowest form.", "eV": {"r²SCAN+rVV10": -1.59, "CCSD(T) on a cluster": -1.57, "HSE06-D3(BJ)": -1.38, "rev-vdW-DF2": -1.43, "RPBE": -0.97, "ωB97M-V": -1.64}, "agreement": "The slab's 4 methods with dispersion agree on the sign, and span 0.26 eV, or 16% of r²SCAN+rVV10's value. RPBE, without dispersion, has the same sign as r²SCAN+rVV10.", "zero_point_term_to_add_eV": {"r²SCAN+rVV10": 0.03}}, {"quantity": "reaction energy before anything leaves", "definition": "The energy of the path's end less that of the reactants apart.", "eV": {"r²SCAN+rVV10": -1.82, "CCSD(T) on a cluster": -1.8, "HSE06-D3(BJ)": -1.58, "rev-vdW-DF2": -1.62, "RPBE": -0.9, "ωB97M-V": -1.87}, "agreement": "The slab's 4 methods with dispersion agree on the sign, and span 0.29 eV, or 16% of r²SCAN+rVV10's value. RPBE, without dispersion, has the same sign as r²SCAN+rVV10.", "zero_point_term_to_add_eV": {"r²SCAN+rVV10": 0.09}}, {"quantity": "desorption energy of what leaves", "definition": "The energy of the products apart less that of the path's end. It includes the surface's relaxation afterwards, and no barrier to it was searched for.", "eV": {"r²SCAN+rVV10": 0.23, "CCSD(T) on a cluster": 0.23, "HSE06-D3(BJ)": 0.2, "rev-vdW-DF2": 0.19, "RPBE": -0.07, "ωB97M-V": 0.23}, "agreement": "The slab's 4 methods with dispersion agree on the sign, and span 0.04 eV, or 17% of r²SCAN+rVV10's value. RPBE, without dispersion, has the opposite sign to r²SCAN+rVV10.", "zero_point_term_to_add_eV": {"r²SCAN+rVV10": -0.06}}], "rate_constants": {"about": "log₁₀ of rates in s⁻¹ over one saddle at one site, by harmonic transition-state theory. Each takes its method's energies, and r²SCAN+rVV10's quantum vibrations of the atoms that the zero-point terms cover, with those under 50 cm⁻¹ raised to that. The spread is that of the methods with dispersion. It isn't the whole error, since tunnelling, other paths, anharmonic motion and the other atoms' entropy are left out. None is given where a barrier is too low for the theory, or from a molecule that the method binds by under 3kT. They haven't been checked against measurements, and aren't rates of growth or etching.", "tables": [{"of": "From the adsorbed complex over the saddle. The molecule can desorb instead, so this doesn't rank gases by how readily they react.", "rates": [{"celsius": 25, "log10_per_second": {"r²SCAN+rVV10": -5.9, "CCSD(T) on a cluster": -10.1, "HSE06-D3(BJ)": -7.1, "rev-vdW-DF2": -6.4, "RPBE": -11.5, "ωB97M-V": -8.0}, "spread_in_decades": 4.2}, {"celsius": 250, "log10_per_second": {"r²SCAN+rVV10": 1.5, "CCSD(T) on a cluster": -0.9, "HSE06-D3(BJ)": 0.9, "rev-vdW-DF2": 1.2, "RPBE": null, "ωB97M-V": 0.3}, "spread_in_decades": 2.4}, {"celsius": 600, "log10_per_second": {"r²SCAN+rVV10": 5.4, "CCSD(T) on a cluster": 4.0, "HSE06-D3(BJ)": 5.0, "rev-vdW-DF2": 5.2, "RPBE": null, "ωB97M-V": 4.7}, "spread_in_decades": 1.4}]}, {"of": "Backwards from the path's end over the saddle. The molecule can desorb instead, so this doesn't rank gases by how readily they react.", "rates": [{"celsius": 25, "log10_per_second": {"r²SCAN+rVV10": -22.6, "CCSD(T) on a cluster": -28.2, "HSE06-D3(BJ)": -21.4, "rev-vdW-DF2": -21.3, "RPBE": null, "ωB97M-V": -26.4}, "spread_in_decades": 6.9}, {"celsius": 250, "log10_per_second": {"r²SCAN+rVV10": -8.2, "CCSD(T) on a cluster": -11.3, "HSE06-D3(BJ)": -7.5, "rev-vdW-DF2": null, "RPBE": null, "ωB97M-V": -10.3}}]}]}, "notes": ["A separate search over sites and conformers found no product of this equation alone that lies more than 0.05 eV below this path's."], "states": {"about": "All of these are r²SCAN+rVV10's, unless a key names another method. An atom's number is its place in the cell, and a bonded neighbour is any atom within about 1.3 times the sum of the covalent radii, which at a saddle can be a mere contact. Energies count from the surface before the step, with any arriving gas far away. An imaginary wavenumber is from DFT's curvature along a direction that the optimiser's model gave, so its size is a lower limit. Stiff vibrations are the harmonic ones above 1300 cm⁻¹, of the atoms around the reacting bonds alone. Bader's charges are left out where their basins were doubtful, and on a slab with covalent bonds between like atoms, where their signs can mislead. Löwdin's are on another scale, and are too positive by the electrons that their orbitals miss, as their mean shows. A slab's gap and edges are those of the whole thin slab at its k-points, surface states and underside included, so they aren't the material's own. Those points omit Γ, so they can overstate even the slab's gap, and serve only to compare states. Where a molecule has no bound empty level, its LUMO is a state of its box. The dipole is the whole cell's, and is positive where its positive end is on top.", "in_order": [{"state": "the surface before the step", "is": "a minimum", "lengths_Å": {"Si49–Si52": 2.41}, "stiff_vibrations_per_cm": [2159], "bonded_neighbours_Å": {"Si49": "F80 1.61, Si48 2.35, Si41 2.35, Si52 2.41", "Si52": "H75 1.49, Si43 2.35, Si44 2.35, Si49 2.41"}, "loewdin_charges_e": {"Si49": 0.7, "Si52": 0.12, "mean of all atoms": 0.04}, "gap_eV": {"r²SCAN+rVV10": 1.65, "HSE06-D3(BJ)": 2.08}, "band_edges_from_the_vacuum_eV": {"r²SCAN+rVV10": {"highest_filled": -5.43, "lowest_empty": -3.78}, "HSE06-D3(BJ)": {"highest_filled": -5.68, "lowest_empty": -3.6}}, "dipole_e_Å": -0.09}, {"state": "the first arriving gas", "is": "a molecule of HF", "lengths_Å": {"F81–H82": 0.92}, "stiff_vibrations_per_cm": [4095], "bonded_neighbours_Å": {"F81": "H82 0.92", "H82": "F81 0.92"}, "loewdin_charges_e": {"F81": -0.46, "H82": 0.53, "mean of all atoms": 0.04}, "homo_lumo_gap_eV": {"r²SCAN+rVV10": 9.73, "HSE06-D3(BJ)": 10.74}}, {"state": "the second arriving gas", "is": "a molecule of H₂O", "lengths_Å": {"O83–H84": 0.96}, "stiff_vibrations_per_cm": [1643, 3811, 3912], "bonded_neighbours_Å": {"O83": "H84 0.96, H85 0.96", "H84": "O83 0.96"}, "loewdin_charges_e": {"O83": -0.73, "H84": 0.43, "mean of all atoms": 0.04}, "homo_lumo_gap_eV": {"r²SCAN+rVV10": 7.22, "HSE06-D3(BJ)": 7.97}}, {"state": "the adsorbed complex", "is": "a minimum off the path, the lowest that was found with the gas whole, which may lie at another site", "energy_eV": -0.91, "lengths_Å": {"O83–H82": 1.53, "F81–H82": 0.97, "O83–H84": 0.96, "H85–F80": 1.88, "F81–Si46": 3.03}, "stiff_vibrations_per_cm": [1638, 2154, 3034, 3712, 3839], "bonded_neighbours_Å": {"Si46": "Si54 2.35, Si35 2.35, Si51 2.35, Si34 2.38", "F80": "Si49 1.64", "F81": "H82 0.97", "H82": "F81 0.97", "O83": "H84 0.96, H85 0.97", "H84": "O83 0.96", "H85": "O83 0.97"}, "loewdin_charges_e": {"Si46": 0.06, "F80": -0.49, "F81": -0.5, "H82": 0.46, "O83": -0.66, "H84": 0.43, "H85": 0.43, "mean of all atoms": 0.04}, "gap_eV": {"r²SCAN+rVV10": 1.64, "HSE06-D3(BJ)": 2.08}, "dipole_e_Å": 0.13}, {"state": "the path's start", "is": "a minimum", "energy_eV": -0.71, "lengths_Å": {"Si49–F81": 3.23, "O83–H82": 1.6, "Si52–H84": 3.53, "F81–H82": 0.96, "O83–H84": 0.96, "Si49–Si52": 2.42}}, {"state": "the saddle", "is": "a saddle", "energy_eV": 0.17, "lengths_Å": {"Si49–F81": 1.67, "O83–H82": 1.01, "Si52–H84": 2.09, "F81–H82": 1.52, "O83–H84": 1.05, "Si49–Si52": 3.28}, "angles_deg": {"H82–F81–Si49": 127, "Si52–Si49–F81": 77, "F81–H82–O83": 158, "H84–O83–H82": 98, "O83–H84–Si52": 151, "Si49–Si52–H84": 79}, "imaginary_wavenumber_per_cm": 381, "stiff_vibrations_per_cm": [1586, 1617, 1925, 2322, 2985, 3434], "bonded_neighbours_Å": {"Si49": "F80 1.63, F81 1.67, Si41 2.34, Si48 2.35", "Si52": "H75 1.54, Si43 2.32, Si44 2.33", "F81": "Si49 1.67", "H82": "O83 1.01", "O83": "H85 0.98, H82 1.01, H84 1.05", "H84": "O83 1.05"}, "loewdin_charges_e": {"Si49": 1.07, "Si52": -0.25, "F81": -0.47, "H82": 0.45, "O83": -0.48, "H84": 0.38, "mean of all atoms": 0.04}, "gap_eV": {"r²SCAN+rVV10": 1.66, "HSE06-D3(BJ)": 2.07}, "dipole_e_Å": 0.37}, {"state": "the path's end", "is": "a minimum", "energy_eV": -1.82, "lengths_Å": {"Si49–F81": 1.61, "O83–H82": 0.96, "Si52–H84": 1.48, "F81–H82": 1.95, "O83–H84": 2.68, "Si49–Si52": 4.18}, "stiff_vibrations_per_cm": [1634, 2166, 2260, 3770, 3879], "bonded_neighbours_Å": {"Si49": "F80 1.61, F81 1.61, Si48 2.34, Si41 2.35", "Si52": "H84 1.48, H75 1.49, Si43 2.35, Si44 2.35", "F81": "Si49 1.61", "H82": "O83 0.96", "O83": "H85 0.96, H82 0.96", "H84": "Si52 1.48"}, "loewdin_charges_e": {"Si49": 1.21, "Si52": 0.28, "F81": -0.47, "H82": 0.41, "O83": -0.72, "H84": -0.05, "mean of all atoms": 0.04}, "gap_eV": {"r²SCAN+rVV10": 1.7, "HSE06-D3(BJ)": 2.14}, "dipole_e_Å": 0.06}, {"state": "the surface after the step", "is": "a minimum", "lengths_Å": {"Si49–F81": 1.6, "Si52–H84": 1.48, "Si49–Si52": 4.17}, "stiff_vibrations_per_cm": [2165, 2239], "bonded_neighbours_Å": {"Si49": "F81 1.60, F80 1.61, Si41 2.34, Si48 2.34", "Si52": "H84 1.48, H75 1.49, Si44 2.35, Si43 2.35", "F81": "Si49 1.60", "H84": "Si52 1.48"}, "loewdin_charges_e": {"Si49": 1.23, "Si52": 0.27, "F81": -0.47, "H84": -0.03, "mean of all atoms": 0.04}, "gap_eV": {"r²SCAN+rVV10": 1.71, "HSE06-D3(BJ)": 2.15}, "band_edges_from_the_vacuum_eV": {"r²SCAN+rVV10": {"highest_filled": -5.43, "lowest_empty": -3.72}, "HSE06-D3(BJ)": {"highest_filled": -5.69, "lowest_empty": -3.54}}, "dipole_e_Å": -0.1}, {"state": "the leaving gas", "is": "a molecule of H₂O", "lengths_Å": {"O83–H82": 0.96}, "stiff_vibrations_per_cm": [1642, 3811, 3914], "bonded_neighbours_Å": {"H82": "O83 0.96", "O83": "H85 0.96, H82 0.96"}, "loewdin_charges_e": {"H82": 0.43, "O83": -0.73, "mean of all atoms": 0.04}, "homo_lumo_gap_eV": {"r²SCAN+rVV10": 7.22, "HSE06-D3(BJ)": 7.97}}]}, "structures": {"about": "Positions in Å of the reacting groups and the atoms that hold them, with the vacuum along +z. The minima and saddles are r²SCAN+rVV10's. The slab is periodic in its plane, so two bonded atoms may be printed a cell apart.", "the path's start": "Si41 4.16 6.73 13.76; Si43 4.00 1.43 13.71; Si44 6.72 4.15 13.76; Si48 1.43 4.00 13.71; Si49 3.21 4.92 14.95; Si52 4.92 3.20 14.95; H75 5.24 2.74 16.33; F80 2.71 5.30 16.42; F81 5.52 5.35 17.17; H82 6.14 4.73 17.56; O83 7.17 3.66 18.13; H84 6.93 2.78 17.81; H85 8.06 3.82 17.79", "the saddle": "Si41 4.16 6.75 13.70; Si43 4.03 1.41 13.74; Si44 6.71 4.09 13.70; Si48 1.42 3.98 13.76; Si49 2.71 5.49 15.02; Si52 5.00 3.14 14.96; H75 5.80 2.46 16.09; F80 1.55 6.59 15.37; F81 3.12 5.33 16.63; H82 4.52 5.24 17.21; O83 5.41 4.83 17.46; H84 5.37 4.00 16.82; H85 6.14 5.39 17.11", "the path's end": "Si41 4.16 6.77 13.75; Si43 4.03 1.39 13.73; Si44 6.77 4.13 13.77; Si48 1.36 4.00 13.70; Si49 2.60 5.52 14.97; Si52 5.57 2.57 15.06; H75 6.57 1.56 15.51; F80 1.57 6.57 15.61; F81 3.20 4.81 16.29; H82 4.79 5.18 17.36; O83 5.72 5.37 17.50; H84 4.94 3.12 16.28; H85 5.74 6.09 18.14"}, "run_times": ["r²SCAN+rVV10 relaxation, with the learned potential PET-MAD choosing the steps, 11 runs (80 to 85 atoms): 25 to 119 s each on 16 vCPUs (AMD EPYC, Intel Xeon).", "r²SCAN+rVV10 single point, with a search for lower electronic states, 14 runs (80 to 85 atoms): 44 to 76 s each on 16 vCPUs (AMD EPYC).", "search for the step's paths with the learned potential PET-MAD and D3(BJ) (85 atoms): 2,554 s on 16 vCPUs (AMD EPYC).", "starts for a second search with the learned potential PET-MAD and D3(BJ) (85 atoms): 281 s on 8 vCPUs (AMD EPYC).", "searches for saddles and their ends with a learned potential, and not DFT (85 atoms): 61 s on one shared H100.", "single points on a second search's paths with the learned potential PET-MAD and D3(BJ) (85 atoms): 108 s on 4 vCPUs (AMD EPYC).", "r²SCAN+rVV10 relaxation of a molecule in the DFT code, with the learned potential PET-MAD choosing the steps, 3 runs (2 to 3 atoms): 11 to 21 s each on 8 vCPUs (AMD EPYC).", "r²SCAN+rVV10 single point of a molecule in the DFT code, with a search for lower electronic states, 3 runs (2 to 3 atoms): 12 to 17 s each on 8 vCPUs (AMD EPYC).", "r²SCAN+rVV10 search for saddles and their ends in the DFT code, with the learned potential PET-MAD choosing the steps (85 atoms): 824 s on 16 vCPUs (AMD EPYC).", "search for the lowest product with the learned potential PET-MAD and D3(BJ), 2 runs (82 to 85 atoms): 173 to 280 s each on 16 vCPUs (AMD EPYC, Intel Xeon).", "first guesses at the step's saddles with the learned potential PET-MAD and D3(BJ) (82 atoms): 273 s on 16 vCPUs (AMD EPYC).", "relaxations with a learned potential, and not DFT (82 atoms): 25 s on one shared H100.", "checks of the proposed structures with the learned potential PET-MAD and D3(BJ) (82 atoms): 16 s on 8 vCPUs (AMD EPYC).", "rev-vdW-DF2 single point of a molecule in the DFT code, with a search for lower electronic states, 3 runs (2 to 3 atoms): 9 to 15 s each on 8 vCPUs (AMD EPYC).", "RPBE single point of a molecule in the DFT code, with a search for lower electronic states, 3 runs (2 to 3 atoms): 6 to 9 s each on 8 vCPUs (AMD EPYC).", "HSE06-D3(BJ) single point of a molecule in the DFT code, with a search for lower electronic states, 3 runs (2 to 3 atoms): 12 to 16 s each on 8 vCPUs (AMD EPYC).", "ωB97M-V single point of a molecule in the DFT code, with a search for lower electronic states, 3 runs (2 to 3 atoms): 30 to 44 s each on 8 vCPUs (AMD EPYC).", "rev-vdW-DF2 single point, with a search for lower electronic states (80 atoms): 32 s on 16 vCPUs (AMD EPYC).", "RPBE single point, with a search for lower electronic states (80 atoms): 26 s on 16 vCPUs (AMD EPYC).", "HSE06-D3(BJ) single point, with a search for lower electronic states (80 atoms): 17 s on one H200.", "ωB97M-V single point, with a search for lower electronic states (80 atoms): 32 s on one H200.", "rev-vdW-DF2 single points on 4 structures in the DFT code, with a search for lower electronic states (85 atoms): 151 s on 16 vCPUs (AMD EPYC).", "RPBE single points on 4 structures in the DFT code, with a search for lower electronic states (85 atoms): 123 s on 16 vCPUs (AMD EPYC).", "HSE06-D3(BJ) single points on 4 structures in the DFT code, with a search for lower electronic states (85 atoms): 57 s on one H100.", "ωB97M-V single points on 4 structures in the DFT code, with a search for lower electronic states (85 atoms): 159 s on one H100.", "r²SCAN+rVV10 force constants by finite differences in the DFT code, 5 runs (80 to 85 atoms): 333 to 614 s each on 16 vCPUs (AMD EPYC).", "r²SCAN+rVV10 force constants by finite differences in the DFT code, 3 runs (2 to 3 atoms): 25 to 49 s each on 8 vCPUs (AMD EPYC).", "single points of a molecule or a capped cluster in HSE06-D3(BJ), ωB97M-V, r²SCAN+rVV10, in a triple-zeta basis, in the DFT code, 8 runs (2 to 28 atoms): 3 to 38 s each on 8 vCPUs (AMD EPYC).", "CCSD(T) of a molecule or a capped cluster in a triple-zeta basis, with MP2 in a quadruple-zeta one, in the DFT code, 5 runs (23 to 28 atoms): 82 to 314 s each on 32 vCPUs (AMD EPYC, Intel Xeon).", "CCSD(T) of a molecule or a capped cluster in a triple-zeta basis, with MP2 in a quadruple-zeta one, in the DFT code, 3 runs (2 to 3 atoms): 3 to 4 s each on 8 vCPUs (AMD EPYC)."]}